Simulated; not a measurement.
{"formula": "La4RhO7", "space_group": "C2/m", "property": "magnetic moments under pressure", "method": {"name": "r²SCAN, from cells of slightly less and more volume with the shape and atoms relaxed, at 0 K", "program": "dft", "known_error": "In our tests of r²SCAN on three strongly magnetic metals, the net moment's fall with pressure was within 12% of the measured one in two of them, but three times too small in YFe₂, and in 29 crystals whose d ln m/d ln V was 1 or more, another meta-GGA found no magnetic order in half, and typically differed by a factor of two in the rest."}, "notes": ["The remaining notes are on the crystal's structure and ground state.", "Without a U, r²SCAN can turn an insulating oxide or halide with moments into a metal.", "r²SCAN can give a metal moments that are too large, or that the real one lacks, and can choose the wrong order."], "caution": "The crystal's structure or ground state is in some doubt; see the notes after the results.", "structure": {"cell": {"a": 13.571, "b": 3.972, "c": 9.44, "beta": 133.15}, "sites": [["La", "4i", 0.2504, 0, 0.841], ["La", "4i", 0.4162, 0, 0.6142], ["Rh", "2a", 0, 0, 0], ["O", "2b", 0, 0.5, 0], ["O", "4i", 0.0896, 0, 0.8932], ["O", "4i", 0.2047, 0, 0.5564], ["O", "4i", 0.3717, 0, 0.3081]], "relaxed_in": "r²SCAN", "starting_structure": "a calculated one from the Alexandria database"}, "values": {"log_moment_slope_with_log_volume": 0.14, "hydrostatic_bulk_modulus_GPa": 119}, "ground_state": {"method": "r²SCAN", "program": "dft", "energy_above_hull_meV_per_atom": 31, "magnetic_order": "ferromagnetic", "kind_of_order_is_decided_in_this_method": false}, "notes_on_the_results": {"notes": ["With 2% less and more volume (steps of 0.02 in ln V), and the shape and atoms relaxed, in the same magnetic order, the pressure changes by +2.50 and −2.25 GPa, which is a bulk modulus of 119 GPa. Each 1% of volume changes a by 0.17%, b by 0.19% and c by 0.49%, and the angles too.", "The integral of the spin density's size, which is 0.09 μB per atom, changes by −0.28% when squeezed and by +0.29% when stretched, so d ln m/d ln V is 0.14. The net moment doesn't change.", "The remaining notes are on the crystal's structure and ground state.", "The magnetic order is undecided, since the lowest states are too close to rank with confidence.", "The ground state leaves out spin–orbit coupling, which is strong on Rh, and can change or remove the moments, and with them the order and any gap."]}, "run_times": {"this_property": ["r²SCAN relaxation in a fixed cell, 7 runs (12 atoms, 540 k-points, spin-polarised): from 39 s (2 steps) to 76 s (5 steps) on 16 vCPUs (AMD EPYC), summing to 6.7 min."]}}